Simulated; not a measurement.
{"formula": "Zr2Pt3Al5", "space_group": "Cmc2_1", "property": "Bader charges", "method": {"name": "r²SCAN, with Bader's analysis of the density", "program": "our DFT code", "known_error": "In our tests on over 100 crystals, our DFT code's and VASP's mean charges of an element differed by 0.01 e in the median, and by about 0.3 e at most, in perchlorates, where our DFT code's match a calculation with all the electrons."}, "notes": ["Sites are numbered by element in the order of the structure's list, and are given only where an element's atoms differ by 0.05 e or more.", "A Bader charge is not an oxidation state: in a salt it's usually smaller, and in an alloy it also counts how the atoms share the space.", "Our own script averages the atoms' charges, and gives any maximum of the density on a bond between two like atoms of a non-metal or metalloid to those atoms.", "Electrons between the atoms, as in an electride, count as an atom's unless the density has a maximum there.", "The values leave out spin–orbit coupling."], "structure": {"cell": {"a": 4.176, "b": 24.406, "c": 6.636}, "sites": [["Zr", "4a", 0, 0.0205, 0], ["Zr", "4a", 0, 0.3272, 0.0224], ["Pt", "4a", 0, 0.1068, 0.7453], ["Pt", "4a", 0, 0.2747, 0.5434], ["Pt", "4a", 0, 0.4508, 0.7735], ["Al", "4a", 0, 0.1, 0.361], ["Al", "4a", 0, 0.2069, 0.8325], ["Al", "4a", 0, 0.2115, 0.2462], ["Al", "4a", 0, 0.3771, 0.4974], ["Al", "4a", 0, 0.4477, 0.1611]], "relaxed_in": "r²SCAN", "starting_structure": "a calculated one from the Alexandria database"}, "values": {"mean_charges_e": {"Zr": 1.59, "Pt": -3.83, "Al": 1.66}, "charges_of_unlike_sites_e": {"Zr1": 1.72, "Zr2": 1.47, "Pt1": -3.65, "Pt2": -4.1, "Pt3": -3.73, "Al1": 1.31, "Al2": 1.9, "Al3": 1.41, "Al4": 1.87, "Al5": 1.81}, "mean_basin_volumes_Å3": {"Zr": 14.6, "Pt": 33.3, "Al": 8.0}}, "ground_state": {"method": "r²SCAN", "program": "our DFT code", "energy_above_hull_meV_per_atom": 14, "magnetic_order": "none"}, "run_times": {"this_property": ["Our DFT code, r²SCAN single point with Bader charges (20 atoms, 336 k-points): 30 s on 16 vCPUs (AMD EPYC)."]}}